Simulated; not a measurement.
{"formula": "Ti2TeS2", "space_group": "P2_1/m", "property": "relaxed structure and formation energy", "method": {"name": "r²SCAN", "program": "dft", "known_error": "On compounds other than oxides and halides in our tests, it missed measured formation enthalpies by 0.06 eV per atom and volumes by 1.6% on average. Its competing phases and elements may have used any of our builds. Put on one zero, their energies agreed within 0.13 meV per atom in nine of ten, but about one magnetic run in fifty ended in another state."}, "notes": ["A learned potential took the relaxation's first steps, and DFT finished it. No distortion of lower symmetry was looked for, except any that an order of spins or orbitals brings, so the crystal may be unstable against one.", "The values with spin–orbit coupling rest on a further run, with no atom moved and the spins started along c. All the others leave it out.", "The hull is built from a list of measured and predicted phases of these elements, in the same method. Most of those were relaxed by a learned potential and then loosely by DFT, which in a few left the potential's cell as it was.", "In our tests the cohesive energies of 22 transition metals missed by 0.4 eV per atom on average, and a compound carries its elements' errors in proportion.", "The states at the Fermi level are averaged over about 0.1 eV.", "A label such as Ti1 counts that element's sites, in the structure's order.", "Our list of phases has no other structure of this formula, so none was compared.", "Without a U, r²SCAN can turn an insulating sulfide or selenide with moments into a metal, as r²SCAN did GaV₄S₈ in our tests, though most such metals had no gap in HSE06 either.", "r²SCAN can give a metal moments that are too large, or that the real one lacks, and can choose the wrong order."], "caution": "Some of these results are doubtful; see the notes after them.", "structure": {"cell": {"a": 6.581, "b": 3.672, "c": 9.475, "beta": 108.64}, "sites": [["Ti", "2e", 0.1302, 0.25, 0.1382], ["Ti", "2e", 0.3159, 0.25, 0.5093], ["Te", "2e", -0.0044, 0.25, 0.6681], ["S", "2e", 0.5015, 0.25, 0.3303], ["S", "2e", 0.7624, 0.25, 0.9806]], "relaxed_in": "r²SCAN", "before_relaxation": {"source": "a calculated one from the Open Quantum Materials Database", "space_group": "P2_1/m", "cell": {"a": 6.597, "b": 3.593, "c": 9.423, "beta": 108.68}, "sites": [["Ti", "2e", 0.1331, 0.25, 0.143], ["Ti", "2e", 0.3172, 0.25, 0.5086], ["Te", "2e", 0.0005, 0.25, 0.6669], ["S", "2e", 0.4995, 0.25, 0.3266], ["S", "2e", 0.7645, 0.25, 0.9837]]}}, "values": {"formation_energy_eV_per_atom": -1.359, "energy_above_hull_meV_per_atom": 53, "cohesive_energy_eV_per_atom": 4.87, "band_gap_eV": 0.0, "states_at_fermi_level_per_eV_per_atom": 0.39, "unenhanced_sommerfeld_coefficient_mJ_per_K2_per_mol_of_atoms": 0.91, "density_g_per_cm3": 4.4, "volume_Å3_per_atom": 21.69, "magnetic_order": "ferrimagnetic", "kind_of_order_is_decided_in_this_method": false, "net_moment_μB_per_formula_unit": 0.24, "formation_energy_with_spin_orbit_eV_per_atom": -1.356, "band_gap_with_spin_orbit_eV": 0.0, "states_at_fermi_level_with_spin_orbit_per_eV_per_atom": 0.36, "dimensions_of_bonding": 3, "is_polar": false, "nearest_neighbours_Å": {"Ti–S": 2.38, "Ti–Te": 2.86}, "neighbours": {"Ti1": "4 S (2 at 2.38, 1 at 2.40 and 1 at 2.54 Å), 2 Te at 2.90 Å and 3 Ti (2 at 3.21 and 1 at 3.33 Å) [TiS₄Te₂ octahedron, angles 79 to 101°]", "Ti2": "3 S (1 at 2.39 and 2 at 2.44 Å), 3 Te (2 at 2.86 and 1 at 2.95 Å) and 3 Ti (2 at 3.09 and 1 at 3.33 Å) [TiS₃Te₃ octahedron, angles 79 to 100°]", "Te": "5 Ti (2 at 2.86, 2 at 2.90 and 1 at 2.95 Å)", "S1": "4 Ti (1 at 2.39, 2 at 2.44 and 1 at 2.54 Å)", "S2": "3 Ti (2 at 2.38 and 1 at 2.40 Å)"}, "lowest_mixture_of_other_formulas": [{"formula": "Ti3S4", "space_group": "P6_3/m", "share_of_atoms": 0.7, "formation_energy_eV_per_atom": -1.663, "structure_is_by_analogy": true}, {"formula": "TiTe2", "space_group": "P-3m1", "share_of_atoms": 0.3, "formation_energy_eV_per_atom": -0.826, "structure_is_from": "the Materials Project"}], "energy_above_that_mixture_meV_per_atom": 53}, "notes_on_the_results": {"notes": ["Through its 2 Te and 4 S, Ti1 shares a face with 1 Ti, edges with 4 Ti, and corners with 6 Ti (Ti–S/Te–Ti 119 to 136°). Through its 3 Te and 3 S, Ti2 shares a face with 1 Ti, edges with 6 Ti, and corners with 6 Ti (Ti–S/Te–Ti 119 to 136°).", "The formation energy is relative to ω-Ti (lower in r²SCAN than its usual form), trigonal Te and orthorhombic S₈.", "The magnetic order is undecided, since the lowest states are too close to rank with confidence."]}, "run_times": {"relaxation_and_ground_state": ["The learned potential PET-MAD, first guess at the structure, which DFT may not use (10 atoms): 13 s on 4 vCPUs (AMD EPYC).", "r²SCAN single point, 2 runs (10 atoms): 11 s (144 k-points, light settings) and 13 s (48 k-points, spin-polarised) on 4 vCPUs (AMD EPYC).", "r²SCAN single point, 29 runs (spin-polarised): from 8 s (10 atoms, 144 k-points, light settings) to 30 s (20 atoms, 200 k-points) on 16 vCPUs (AMD EPYC), summing to 6.4 min.", "r²SCAN relaxation, 3 runs (spin-polarised, 6 steps): from 17 s (20 atoms, 84 k-points) to 25 s (10 atoms, 168 k-points) on 16 vCPUs (AMD EPYC), summing to 62 s.", "r²SCAN single point, 2 runs (10 atoms, 144 k-points, spin-polarised, light settings): 42 s to 1.8 min each on 16 vCPUs (AMD EPYC).", "r²SCAN single point with band energies (10 atoms, 400 k-points, bands at 311 k-points, spin-polarised): 35 s on 16 vCPUs (AMD EPYC).", "r²SCAN single point with density of states (10 atoms, 96 k-points, 768-point k-mesh for the density of states, spin-polarised): 20 s on 16 vCPUs (AMD EPYC).", "r²SCAN+SOC single point with density of states (10 atoms, 96 k-points, 768-point k-mesh for the density of states): 48 s on 16 vCPUs (AMD EPYC).", "Together these used 3.1 vCPU-hours."]}}